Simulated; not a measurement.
{"formula": "C4HCl2NO2", "space_group": "P2_1/c", "property": "effective masses", "method": {"name": "r²SCAN+rVV10 without spin–orbit coupling or phonons, as the bare bands' conductivity masses, averaged over each edge's carriers at 300 K", "program": "The DFT code and BoltzTraP2 26.3.1"}, "notes": ["A carrier's mass is the harmonic mean over directions.", "The distance to the next band is the least at one k-point, among the states within 0.1 eV of the edge.", "Values are capped at 50 mₑ. A heavier mass is only rough, and the interpolation's noise can make it far too light.", "Coordinates of k are in the reciprocal axes of the conventional cell.", "The remaining notes are on the crystal's structure and ground state.", "In a crystal of molecules, the gap in r²SCAN+rVV10 was typically 35 to 45% narrower than by G₀W₀ in our tests."], "structure": {"cell": {"a": 6.992, "b": 8.007, "c": 10.065, "beta": 98.92}, "sites": [["C", "4e", 0.1114, 0.2317, 0.3625], ["C", "4e", 0.2309, 0.1799, 0.978], ["C", "4e", 0.2629, 0.0347, 0.5041], ["C", "4e", 0.3208, 0.2036, 0.5613], ["H", "4e", 0.0784, 0.5276, 0.8209], ["O", "4e", 0.011, 0.2076, 0.7656], ["O", "4e", 0.3131, 0.6001, 0.0509], ["N", "4e", 0.1379, 0.0637, 0.3859], ["Cl", "4e", 0.243, 0.5294, 0.4881], ["Cl", "4e", 0.4746, 0.228, 0.7056]], "relaxed_in": "r²SCAN+rVV10", "starting_structure": "a measured one from the Crystallography Open Database"}, "values": {"electron_mass_mₑ": 3.2, "electron_masses_by_direction_mₑ": {"normal to the ab plane": 1.6, "along b": 5.5, "along a": 7.1}, "electron_density_of_states_mass_mₑ": 5.1, "effective_density_of_conduction_states_at_300_K_per_cm3": 2.9e+20, "conduction_bottom_at": "near k = (0.5, 0.34, 0)", "distance_to_the_next_conduction_band_eV": 0.0, "hole_mass_mₑ": 4.6, "hole_masses_by_direction_mₑ": {"along c": 2.2, "along b": 5.5, "normal to the bc plane": "over 50"}, "hole_density_of_states_mass_mₑ": 5.3, "effective_density_of_valence_states_at_300_K_per_cm3": 3.1e+20, "valence_top_at": "zone-boundary point k = (0.5, 0, 0)", "distance_to_the_next_valence_band_eV": 0.03}, "ground_state": {"method": "r²SCAN+rVV10", "program": "dft", "energy_above_hull_meV_per_atom": 174, "magnetic_order": "none"}, "notes_on_the_results": {"notes": ["Holes, whose edge lies at the zone-boundary point k = (0.5, 0, 0): 2.25 mₑ along c, 5.47 along b and 52 normal to the bc plane, with a harmonic mean of 4.63. Their density-of-states mass, with all bands and valleys, is 5.29 mₑ. At the edge's own wavevector, the next band lies 0.22 eV lower. Among the states within 0.1 eV of the edge, that vertical distance falls to about 0.03 eV.", "The remaining notes are on the crystal's structure and ground state.", "Its volume ends 7% smaller than in the measured structure from which it began. The calculation leaves out thermal and zero-point expansion."], "on_the_method": {"known_error": "We have no test on crystals of molecules or on bands as narrow as its electrons' and holes', whose masses depend strongly on the functional, and whose real carriers often hop as small polarons."}}, "run_times": {"this_property": ["r²SCAN+rVV10 single point with band energies, 6 runs (40 atoms, 24 k-points): from 15 s (bands at 35 k-points) to 47 s (bands at 320 k-points) on 16 vCPUs (AMD EPYC), summing to 3.0 min.", "BoltzTraP2, band interpolation and Boltzmann transport (40 atoms, 8 bands, 561 irreducible k-points): 14 s on 4 vCPUs (AMD EPYC).", "Together these used 48 vCPU-minutes."]}}